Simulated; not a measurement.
{"subject": "Diffusion of Si along the Σ9 (111)/(-1-15)[1-10] asymmetric tilt boundary of Cu (fcc)", "series": ["Solutes and the host's own atoms diffusing along the Σ9 (111)/(-1-15)[1-10] asymmetric tilt boundary of Cu (fcc), in which the moving element changes", "Diffusion of Si along grain boundaries of Cu (fcc), in which the boundary changes", "Diffusion of Si along the Σ9 (111)/(-1-15)[1-10] asymmetric tilt boundary of metals, in which the host changes"], "method": "Plane-wave PAW r²SCAN, at a cutoff of 450 eV, with no spin–orbit coupling, zero-point energy, tunnelling or entropy. The periodic cell has 216 sites and one defect, 7.6 Å from its images. Its size is fixed, as are the atoms at its second boundary, 13.3 Å away on one side and 11.8 Å on the other side. The perfect crystal's cell has 108 sites, and meshes that are about as dense. A learned potential proposed the defect's forms and the hops between them, some of several atoms at once, within about 4.5 Å of the boundary. An optimiser of ours then relaxed on r²SCAN's forces the forms that might be lowest, and the forms and saddles of the lowest routes, aiming at 0.03 eV/Å, on 3 k-points and with a Gaussian smearing of 0.25 eV. Those runs had no spin. It passed by those of the host's hops that the potential, corrected by the case's DFT results, put about 0.3 eV or more under their route's top. Hops in which atoms pass from site to site in a ring round the cell were left out. Each relaxed hop was traced from end to end, in steps that move no atom by more than about 1 Å, so a short one may have no points but its ends and its top. No frequencies were calculated. Each energy is a single point on 24 k-points, with a search for lower electronic states, extrapolated from a smearing of 0.15 eV. There the program solves a few k-points and interpolates to the rest, and the search's trials take a coarser mesh. The other methods are such single points on r²SCAN's deciding structures, on 24 k-points, scaled to their own volume of Cu: PBEsol (360 eV, lengths × 0.9964) and RPBE (360 eV, lengths × 1.0269). Lengths, charges and moments are r²SCAN's. A route is a chain of hops that carries Si on without end, at least partly along the named direction, and its migration barrier is its highest point over that defect's lowest form. A guest and its vacancy or extra atom travel together, within about half the cell's width, so routes on which they part are left out. Each activation energy counts from the lowest state in its own cell, so where the boundary binds the mover it can have a higher one than the crystal and still carry more. An activation energy adds the cost of forming that defect from the lowest state of Si in the same cell, with the host's atoms taken from or given to the perfect crystal.", "known_errors": "In random cases without a gap, a second search, twice as hard and on another potential, changed the easiest direction's value by 0.03 eV on average (2% of the mean value), and by over 0.1 eV in 4 of 32, and the other direction's by 0.02 eV on average (1% of the mean value), and by over 0.1 eV in 3 of 32. In tests, mostly of metals' grain boundaries, a new search in a cell of about twice the area changed the easiest direction's value by 0.15 eV on average (8% of the mean value), and by over 0.1 eV in 7 of 12, and the other direction's by 0.13 eV on average (6% of the mean value), and by over 0.1 eV in 3 of 11. One ordered boundary or interface at 0 K isn't a real one, which is more disordered and has many routes.", "lab_check": "This sort missed its lab check, of activation energies in metals. Differences between guests in one metal were off by 0.41 eV, or 148% of their measured size. Differences between metals' self-diffusion were off by 0.50 eV, or 54% of their measured size. Most guests' measurements are of the triple product, which includes segregation, and were compared with the route's top over the guest in the perfect crystal. The median of three of our higher-energy boundaries stood for a polycrystal. Each was taken in its easiest direction, though a real polycrystal needs the harder ones too.", "clean_boundary": {"method": "r²SCAN", "crystal": "fcc", "sigma": 9, "disorientation_deg": 38.94, "energy_J_m2": 0.731, "excess_volume_A": 0.14, "work_of_separation_J_m2": 2.71, "roomiest_hole_radius_A": 1.91, "roomiest_hole_radius_in_the_bulk_A": 1.79, "repeat_in_coincidence_cells": 2, "found_by": "A search of 11,649 trials on interatomic potentials, ranked by the learned PET-MAD, varied the grains' slide, the boundary's number of atoms and its repeat, at the crystal's composition. r²SCAN relaxed the lowest candidates, and this is the lowest of those that ended soundly, or the simplest that ties with it. Another form lies within 3% of its energy. A candidate whose thin grains transformed to their middles fell lower, so this form is metastable in this cell."}, "doubts": ["Some of these results are doubtful; see the notes after them."], "in_the_perfect_crystal": [{"defect": "Si on a site", "searched": {"PET-MAD": {"starts": 5, "forms": 1}, "r²SCAN": {"forms": 1}}, "forms": [{"form": "A", "Si": {"neighbours_A": {"Cu": [2.52, 2.52, 2.52, 2.52, 2.52, 2.52, 2.52, 2.52, 2.52, 2.52, 2.52, 2.52]}, "next_atom_beyond_those_A": 3.6, "Voronoi_volume_A3": 11.3, "from_the_nearest_Cu_site_A": 0.0, "Bader_charge_e": 0.1}, "over_the_lowest_form_eV": {"r²SCAN": 0.0}}], "lowest_form_over_the_lowest_state_of_Si_here_eV": {"r²SCAN": 0.0, "PBEsol": 0.0, "RPBE": 0.0}}, {"defect": "Si in place of Cu, with one Cu vacancy", "searched": {"PET-MAD": {"starts": 20, "forms": 6, "paths": 10}, "r²SCAN": {"forms": 3, "paths": 2}}, "forms": [{"form": "A", "Si": {"neighbours_A": {"Cu": [2.48, 2.48, 2.48, 2.48, 2.51, 2.52, 2.52, 2.52, 2.52, 2.52, 2.53]}, "next_atom_beyond_those_A": 3.58, "Voronoi_volume_A3": 11.9, "from_the_nearest_Cu_site_A": 0.01, "Bader_charge_e": 0.11}, "emptiest_Cu_site_before_it_was_emptied": {"neighbours_A": {"Cu": [2.53, 2.53, 2.53, 2.53, 2.53, 2.53, 2.53, 2.53, 2.53, 2.53, 2.53, 2.53]}, "next_atom_beyond_those_A": 3.58, "Voronoi_volume_A3": 11.4}, "nearest_atom_to_that_site_now_A": 2.47, "Si_to_that_A": 2.52, "over_the_lowest_form_eV": {"r²SCAN": 0.0}}, {"form": "B", "Si": {"neighbours_A": {"Cu": [2.5, 2.5, 2.5, 2.5, 2.51, 2.51, 2.52, 2.52, 2.53, 2.53, 2.53, 2.53]}, "next_atom_beyond_those_A": 3.6, "Voronoi_volume_A3": 11.3, "from_the_nearest_Cu_site_A": 0.03, "Bader_charge_e": 0.09}, "emptiest_Cu_site_before_it_was_emptied": {"neighbours_A": {"Cu": [2.53, 2.53, 2.53, 2.53, 2.53, 2.53, 2.53, 2.53, 2.53, 2.53, 2.53, 2.53]}, "next_atom_beyond_those_A": 3.58, "Voronoi_volume_A3": 11.4}, "nearest_atom_to_that_site_now_A": 2.49, "Si_to_that_A": 3.54, "over_the_lowest_form_eV": {"r²SCAN": 0.04}}], "lowest_form_over_the_lowest_state_of_Si_here_eV": {"r²SCAN": 1.04, "PBEsol": 1.14, "RPBE": 0.91}, "main_hops": [{"hop": 1, "between_forms": ["A", "A"], "atoms_that_move_A": [["Cu", 2.42]], "Cu_at_the_top": {"neighbours_A": {"Si": [2.29], "Cu": [2.33, 2.35, 2.36, 2.67, 2.67, 2.76, 2.76]}, "next_atom_beyond_those_A": 3.26, "Voronoi_volume_A3": 14.3, "Bader_charge_e": 0.02}, "top_over_its_two_ends_eV": {"r²SCAN": [0.69, 0.69]}, "top_over_the_lowest_form_eV": {"r²SCAN": 0.69}}, {"hop": 2, "between_forms": ["A", "A"], "atoms_that_move_A": [["Si", 2.52]], "Si_at_the_top": {"neighbours_A": {"Cu": [2.28, 2.29, 2.29, 2.29, 2.72, 2.72, 2.72, 2.73]}, "next_atom_beyond_those_A": 3.33, "Voronoi_volume_A3": 14.1, "Bader_charge_e": 0.31}, "top_over_its_two_ends_eV": {"r²SCAN": [0.77, 0.77]}, "top_over_the_lowest_form_eV": {"r²SCAN": 0.77}}], "lowest_route_in_any_direction": {"hops_in_a_repeat": 4, "repeat_A": 2.53, "highest_hop": 2, "migration_barrier_eV": {"r²SCAN": 0.77, "PBEsol": 0.73, "RPBE": 0.65}}}, {"defect": "Si as an interstitial, or on a site beside an interstitial Cu atom", "not_calculated": "The learned potential put this defect's forms, and any routes that it found, over 1 eV above another's."}], "at_the_boundary": [{"defect": "Si on a site", "searched": {"PET-MAD": {"starts": 42, "forms": 26}, "r²SCAN": {"forms": 7}}, "forms": [{"form": "A", "Si": {"height_A": 0.36, "neighbours_A": {"Cu": [2.39, 2.4, 2.4, 2.4, 2.41, 2.44, 2.45, 2.5, 2.5, 2.54, 2.54]}, "next_atom_beyond_those_A": 3.34, "Voronoi_volume_A3": 10.8, "from_the_nearest_Cu_site_A": 0.03, "Bader_charge_e": 0.16}, "over_the_lowest_form_eV": {"r²SCAN": 0.0}}, {"form": "B", "Si": {"height_A": 1.69, "neighbours_A": {"Cu": [2.39, 2.39, 2.41, 2.44, 2.44, 2.46, 2.46, 2.51, 2.51, 2.53, 2.54]}, "next_atom_beyond_those_A": 3.21, "Voronoi_volume_A3": 10.9, "from_the_nearest_Cu_site_A": 0.06, "Bader_charge_e": 0.14}, "over_the_lowest_form_eV": {"r²SCAN": 0.04}}, {"form": "C", "Si": {"height_A": 2.22, "neighbours_A": {"Cu": [2.39, 2.39, 2.4, 2.43, 2.44, 2.45, 2.45, 2.52, 2.53, 2.53, 2.53]}, "next_atom_beyond_those_A": 3.27, "Voronoi_volume_A3": 10.9, "from_the_nearest_Cu_site_A": 0.05, "Bader_charge_e": 0.16}, "over_the_lowest_form_eV": {"r²SCAN": 0.06}}], "lowest_form_over_the_lowest_state_of_Si_here_eV": {"r²SCAN": 0.0, "PBEsol": 0.0, "RPBE": 0.0}}, {"defect": "Si in place of Cu, with one Cu vacancy", "searched": {"PET-MAD": {"starts": 292, "forms": 289, "paths": 448}, "r²SCAN": {"forms": 30, "paths": 23, "further_tops_looked_at": 14}}, "forms": [{"form": "A", "Si": {"height_A": 4.48, "neighbours_A": {"Cu": [2.34, 2.35, 2.36, 2.37, 2.38, 2.39, 2.39, 2.4, 2.46]}, "next_atom_beyond_those_A": 3.04, "Voronoi_volume_A3": 11.1, "from_the_nearest_Cu_site_A": 0.3, "Bader_charge_e": 0.26}, "emptiest_Cu_site_before_it_was_emptied": {"height_A": 4.19, "neighbours_A": {"Cu": [2.46, 2.46, 2.48, 2.48, 2.48, 2.51, 2.51, 2.53, 2.53, 2.57, 2.57, 2.72]}, "next_atom_beyond_those_A": 3.39, "Voronoi_volume_A3": 11.3}, "nearest_atom_to_that_site_now_A": 2.05, "Si_to_that_A": 2.59, "host_atoms_well_off_their_sites": 6, "over_the_lowest_form_eV": {"r²SCAN": 0.0}}, {"form": "B", "Si": {"height_A": 0.44, "neighbours_A": {"Cu": [2.33, 2.41, 2.42, 2.42, 2.43, 2.44, 2.44, 2.44, 2.53, 2.57]}, "next_atom_beyond_those_A": 3.14, "Voronoi_volume_A3": 11.5, "from_the_nearest_Cu_site_A": 0.07, "Bader_charge_e": 0.17}, "emptiest_Cu_site_before_it_was_emptied": {"height_A": 2.35, "neighbours_A": {"Cu": [2.41, 2.41, 2.43, 2.43, 2.44, 2.46, 2.46, 2.47, 2.53, 2.53, 2.76]}, "next_atom_beyond_those_A": 3.29, "Voronoi_volume_A3": 11.2}, "nearest_atom_to_that_site_now_A": 2.24, "Si_to_that_A": 2.34, "over_the_lowest_form_eV": {"r²SCAN": 0.09}}, {"form": "C", "Si": {"height_A": 2.41, "neighbours_A": {"Cu": [2.34, 2.34, 2.37, 2.37, 2.38, 2.39, 2.4, 2.41, 2.47]}, "next_atom_beyond_those_A": 2.97, "Voronoi_volume_A3": 11.2, "from_the_nearest_Cu_site_A": 0.11, "Bader_charge_e": 0.25}, "emptiest_Cu_site_before_it_was_emptied": {"height_A": 2.35, "neighbours_A": {"Cu": [2.41, 2.41, 2.43, 2.43, 2.44, 2.46, 2.46, 2.47, 2.53, 2.53, 2.76]}, "next_atom_beyond_those_A": 3.29, "Voronoi_volume_A3": 11.2}, "nearest_atom_to_that_site_now_A": 2.2, "Si_to_that_A": 2.57, "over_the_lowest_form_eV": {"r²SCAN": 0.1}}, {"form": "D", "Si": {"height_A": 0.35, "neighbours_A": {"Cu": [2.34, 2.35, 2.38, 2.38, 2.4, 2.41, 2.45, 2.46, 2.48, 2.49]}, "next_atom_beyond_those_A": 3.32, "Voronoi_volume_A3": 10.9, "from_the_nearest_Cu_site_A": 0.05, "Bader_charge_e": 0.19}, "emptiest_Cu_site_before_it_was_emptied": {"height_A": 0.37, "neighbours_A": {"Cu": [2.41, 2.41, 2.42, 2.42, 2.45, 2.46, 2.46, 2.52, 2.52, 2.53, 2.53]}, "next_atom_beyond_those_A": 3.28, "Voronoi_volume_A3": 11.0}, "nearest_atom_to_that_site_now_A": 2.28, "Si_to_that_A": 2.55, "over_the_lowest_form_eV": {"r²SCAN": 0.1}}, {"form": "E", "Si": {"height_A": 2.23, "neighbours_A": {"Cu": [2.36, 2.37, 2.39, 2.42, 2.43, 2.43, 2.44, 2.45, 2.51, 2.54]}, "next_atom_beyond_those_A": 3.29, "Voronoi_volume_A3": 11.3, "from_the_nearest_Cu_site_A": 0.05, "Bader_charge_e": 0.17}, "emptiest_Cu_site_before_it_was_emptied": {"height_A": 0.7, "neighbours_A": {"Cu": [2.4, 2.43, 2.52, 2.53, 2.53, 2.53, 2.53, 2.54, 2.54, 2.6, 2.6]}, "next_atom_beyond_those_A": 3.49, "Voronoi_volume_A3": 11.8}, "nearest_atom_to_that_site_now_A": 2.15, "Si_to_that_A": 2.53, "over_the_lowest_form_eV": {"r²SCAN": 0.31}}, {"form": "F", "Si": {"height_A": 2.46, "neighbours_A": {"Cu": [2.37, 2.39, 2.41, 2.41, 2.42, 2.43, 2.43, 2.44, 2.51, 2.54]}, "next_atom_beyond_those_A": 3.1, "Voronoi_volume_A3": 11.3, "from_the_nearest_Cu_site_A": 0.23, "Bader_charge_e": 0.18}, "emptiest_Cu_site_before_it_was_emptied": {"height_A": 2.79, "neighbours_A": {"Cu": [2.43, 2.44, 2.44, 2.51, 2.51, 2.53, 2.53, 2.56, 2.56, 2.56, 2.56]}, "next_atom_beyond_those_A": 3.5, "Voronoi_volume_A3": 11.7}, "nearest_atom_to_that_site_now_A": 1.33, "Si_to_that_A": 3.37, "host_atoms_well_off_their_sites": 2, "over_the_lowest_form_eV": {"r²SCAN": 0.34}}, {"form": "G", "Si": {"height_A": 0.72, "neighbours_A": {"Cu": [2.36, 2.38, 2.44, 2.46, 2.47, 2.48, 2.51, 2.52, 2.53, 2.63]}, "next_atom_beyond_those_A": 3.42, "Voronoi_volume_A3": 11.8, "from_the_nearest_Cu_site_A": 0.12, "Bader_charge_e": 0.14}, "emptiest_Cu_site_before_it_was_emptied": {"height_A": 2.2, "neighbours_A": {"Cu": [2.41, 2.41, 2.45, 2.46, 2.46, 2.47, 2.47, 2.53, 2.53, 2.54, 2.54]}, "next_atom_beyond_those_A": 3.13, "Voronoi_volume_A3": 11.1}, "nearest_atom_to_that_site_now_A": 2.18, "Si_to_that_A": 2.6, "over_the_lowest_form_eV": {"r²SCAN": 0.35}}, {"form": "H", "Si": {"height_A": 0.71, "neighbours_A": {"Cu": [2.37, 2.38, 2.48, 2.5, 2.5, 2.53, 2.53, 2.55, 2.57, 2.59, 2.6]}, "next_atom_beyond_those_A": 3.45, "Voronoi_volume_A3": 11.6, "from_the_nearest_Cu_site_A": 0.07, "Bader_charge_e": 0.12}, "emptiest_Cu_site_before_it_was_emptied": {"height_A": 1.18, "neighbours_A": {"Cu": [2.43, 2.46, 2.46, 2.53, 2.53, 2.57, 2.57, 2.66, 2.66, 2.76, 2.82, 2.82, 2.94]}, "next_atom_beyond_those_A": 3.51, "Voronoi_volume_A3": 12.3}, "nearest_atom_to_that_site_now_A": 2.28, "Si_to_that_A": 3.45, "over_the_lowest_form_eV": {"r²SCAN": 0.55}}, {"form": "I", "Si": {"height_A": 0.72, "neighbours_A": {"Cu": [2.41, 2.45, 2.45, 2.51, 2.51, 2.54, 2.55, 2.58, 2.58, 2.61]}, "next_atom_beyond_those_A": 3.41, "Voronoi_volume_A3": 13.3, "from_the_nearest_Cu_site_A": 0.13, "Bader_charge_e": 0.12}, "emptiest_Cu_site_before_it_was_emptied": {"height_A": 1.18, "neighbours_A": {"Cu": [2.43, 2.46, 2.46, 2.53, 2.53, 2.57, 2.57, 2.66, 2.66, 2.76, 2.82, 2.82, 2.94]}, "next_atom_beyond_those_A": 3.51, "Voronoi_volume_A3": 12.3}, "nearest_atom_to_that_site_now_A": 2.3, "Si_to_that_A": 2.3, "over_the_lowest_form_eV": {"r²SCAN": 0.58}}], "lowest_form_over_the_lowest_state_of_Si_here_eV": {"r²SCAN": 0.58, "PBEsol": 0.63, "RPBE": 0.5}, "main_hops": [{"hop": 1, "between_forms": ["C", "C"], "atoms_that_move_A": [["Si", 2.6]], "Si_at_the_top": {"height_A": 2.26, "neighbours_A": {"Cu": [2.2, 2.22, 2.34, 2.34, 2.37, 2.4, 2.43]}, "next_atom_beyond_those_A": 3.11, "Voronoi_volume_A3": 12.6, "Bader_charge_e": 0.37}, "top_over_its_two_ends_eV": {"r²SCAN": [0.59, 0.59]}, "top_over_the_lowest_form_eV": {"r²SCAN": 0.69}}, {"hop": 2, "between_forms": ["F", "C"], "atoms_that_move_A": [["Cu", 2.13], ["Cu", 1.24], ["Cu", 1.09]], "Cu_at_the_top": {"height_A": 2.46, "neighbours_A": {"Cu": [2.27, 2.36, 2.41, 2.63, 2.64, 2.74, 2.84]}, "next_atom_beyond_those_A": 2.89, "Voronoi_volume_A3": 14.3, "Bader_charge_e": 0.15}, "top_over_its_two_ends_eV": {"r²SCAN": [0.36, 0.6]}, "top_over_the_lowest_form_eV": {"r²SCAN": 0.7}}, {"hop": 3, "between_forms": ["one that isn't listed", "one that isn't listed"], "atoms_that_move_A": [["Si", 2.41]], "Si_at_the_top": {"height_A": 1.23, "neighbours_A": {"Cu": [2.27, 2.3, 2.32, 2.4, 2.51, 2.6]}, "next_atom_beyond_those_A": 2.95, "Voronoi_volume_A3": 14.1, "Bader_charge_e": 0.26}, "top_over_the_lowest_form_eV": {"r²SCAN": 1.03}}, {"hop": 4, "between_forms": ["G", "E"], "atoms_that_move_A": [["Si", 2.59]], "Si_at_the_top": {"height_A": 1.53, "neighbours_A": {"Cu": [2.24, 2.26, 2.32, 2.34, 2.49, 2.61, 2.67]}, "next_atom_beyond_those_A": 2.91, "Voronoi_volume_A3": 13.2, "Bader_charge_e": 0.3}, "top_over_its_two_ends_eV": {"r²SCAN": [0.69, 0.73]}, "top_over_the_lowest_form_eV": {"r²SCAN": 1.04}}, {"hop": 5, "between_forms": ["one that isn't listed", "one that isn't listed"], "atoms_that_move_A": [["Cu", 2.46]], "Cu_at_the_top": {"height_A": 1.55, "neighbours_A": {"Si": [2.32], "Cu": [2.33, 2.39, 2.45, 2.58, 2.62, 2.63]}, "next_atom_beyond_those_A": 3.04, "Voronoi_volume_A3": 14.3, "Bader_charge_e": 0.01}, "top_over_the_lowest_form_eV": {"r²SCAN": 1.05}}, {"hop": 6, "between_forms": ["H", "I"], "atoms_that_move_A": [["Cu", 2.52]], "Cu_at_the_top": {"height_A": 0.92, "neighbours_A": {"Cu": [2.3, 2.4, 2.47, 2.49, 2.66], "Si": [2.46]}, "next_atom_beyond_those_A": 2.97, "Voronoi_volume_A3": 15.4, "Bader_charge_e": 0.09}, "top_over_its_two_ends_eV": {"r²SCAN": [0.51, 0.48]}, "top_over_the_lowest_form_eV": {"r²SCAN": 1.06}}], "lowest_route_along_[1-10]": {"hops_in_a_repeat": 5, "repeat_A": {"[1-10]": 2.53, "[11-2]": 0.0}, "highest_hop": 2, "migration_barrier_eV": {"r²SCAN": 0.7, "PBEsol": 0.71, "RPBE": 0.59}}, "lowest_route_along_[11-2]": {"hops_in_a_repeat": 27, "repeat_A": {"[1-10]": 2.53, "[11-2]": 13.14}, "highest_hop": 6, "migration_barrier_eV": {"r²SCAN": 1.06, "PBEsol": 1.13, "RPBE": 0.96}}}, {"defect": "Si as an interstitial, or on a site beside an interstitial Cu atom", "searched": {"PET-MAD": {"starts": 276, "forms": 110, "paths": 598}, "r²SCAN": {"forms": 26, "paths": 16, "further_tops_looked_at": 25}}, "forms": [{"form": "A", "Si": {"height_A": 0.04, "neighbours_A": {"Cu": [2.13, 2.22, 2.27, 2.34, 2.39, 2.42, 2.44, 2.51, 2.71]}, "next_atom_beyond_those_A": 3.06, "Voronoi_volume_A3": 10.6, "from_the_nearest_Cu_site_A": 1.25, "Bader_charge_e": 0.4}, "host_atoms_well_off_their_sites": 1, "over_the_lowest_form_eV": {"r²SCAN": 0.0}}, {"form": "B", "Si": {"height_A": 2.07, "neighbours_A": {"Cu": [2.23, 2.26, 2.26, 2.32, 2.32, 2.32, 2.32, 2.49]}, "next_atom_beyond_those_A": 2.97, "Voronoi_volume_A3": 10.8, "from_the_nearest_Cu_site_A": 1.52, "Bader_charge_e": 0.38}, "host_atoms_well_off_their_sites": 8, "over_the_lowest_form_eV": {"r²SCAN": 0.03}}, {"form": "C", "Si": {"height_A": 1.98, "neighbours_A": {"Cu": [2.13, 2.23, 2.28, 2.35, 2.4, 2.44, 2.46, 2.57]}, "next_atom_beyond_those_A": 2.88, "Voronoi_volume_A3": 10.8, "from_the_nearest_Cu_site_A": 0.97, "Bader_charge_e": 0.41}, "Cu_atom_farthest_off_a_site": {"height_A": 0.09, "neighbours_A": {"Si": [2.13], "Cu": [2.26, 2.33, 2.41, 2.42, 2.47, 2.48, 2.58, 2.6]}, "next_atom_beyond_those_A": 3.0, "Voronoi_volume_A3": 10.9, "from_the_nearest_Cu_site_A": 1.17}, "Si_to_that_A": 2.13, "host_atoms_well_off_their_sites": 1, "over_the_lowest_form_eV": {"r²SCAN": 0.05}}, {"form": "D", "Si": {"height_A": 1.99, "neighbours_A": {"Cu": [2.13, 2.23, 2.27, 2.34, 2.4, 2.45, 2.45, 2.57]}, "next_atom_beyond_those_A": 2.91, "Voronoi_volume_A3": 10.7, "from_the_nearest_Cu_site_A": 0.98, "Bader_charge_e": 0.41}, "Cu_atom_farthest_off_a_site": {"height_A": 0.1, "neighbours_A": {"Si": [2.13], "Cu": [2.26, 2.33, 2.41, 2.43, 2.47, 2.49, 2.58, 2.59]}, "next_atom_beyond_those_A": 2.99, "Voronoi_volume_A3": 11.0, "from_the_nearest_Cu_site_A": 1.16}, "Si_to_that_A": 2.13, "host_atoms_well_off_their_sites": 1, "over_the_lowest_form_eV": {"r²SCAN": 0.05}}, {"form": "E", "Si": {"height_A": 0.14, "neighbours_A": {"Cu": [2.12, 2.21, 2.27, 2.31, 2.36, 2.41, 2.44, 2.55, 2.69]}, "next_atom_beyond_those_A": 3.05, "Voronoi_volume_A3": 10.5, "from_the_nearest_Cu_site_A": 1.17, "Bader_charge_e": 0.45}, "host_atoms_well_off_their_sites": 1, "over_the_lowest_form_eV": {"r²SCAN": 0.08}}, {"form": "F", "Si": {"height_A": 1.59, "neighbours_A": {"Cu": [2.37, 2.39, 2.4, 2.5, 2.51, 2.52, 2.53, 2.55, 2.56, 2.57, 2.57]}, "next_atom_beyond_those_A": 3.18, "Voronoi_volume_A3": 11.4, "from_the_nearest_Cu_site_A": 0.08, "Bader_charge_e": 0.08}, "Cu_atom_farthest_off_a_site": {"height_A": 0.04, "neighbours_A": {"Cu": [2.16, 2.24, 2.29, 2.38, 2.41, 2.46, 2.47, 2.57, 2.67]}, "next_atom_beyond_those_A": 2.98, "Voronoi_volume_A3": 10.9, "from_the_nearest_Cu_site_A": 1.23}, "Si_to_that_A": 4.24, "host_atoms_well_off_their_sites": 2, "over_the_lowest_form_eV": {"r²SCAN": 0.19}}, {"form": "G", "Si": {"height_A": 0.15, "neighbours_A": {"Cu": [2.18, 2.23, 2.29, 2.35, 2.44, 2.45, 2.51, 2.56, 2.61]}, "next_atom_beyond_those_A": 3.04, "Voronoi_volume_A3": 11.6, "from_the_nearest_Cu_site_A": 1.24, "Bader_charge_e": 0.33}, "host_atoms_well_off_their_sites": 3, "over_the_lowest_form_eV": {"r²SCAN": 1.51}}], "lowest_form_over_the_lowest_state_of_Si_here_eV": {"r²SCAN": 0.99, "PBEsol": 1.03, "RPBE": 0.82}, "main_hops": [{"hop": 1, "between_forms": ["C", "D"], "atoms_that_move_A": [["Si", 1.9], ["Cu", 1.2], ["Cu", 1.17]], "Si_at_the_top": {"height_A": 1.99, "neighbours_A": {"Cu": [2.2, 2.21, 2.24, 2.24, 2.36, 2.37, 2.43]}, "next_atom_beyond_those_A": 2.92, "Voronoi_volume_A3": 11.1, "Bader_charge_e": 0.44}, "top_over_its_two_ends_eV": {"r²SCAN": [0.2, 0.19]}, "top_over_the_lowest_form_eV": {"r²SCAN": 0.25}}, {"hop": 2, "between_forms": ["G", "F"], "atoms_that_move_A": [["Si", 2.22], ["Cu", 0.88]], "Si_at_the_top": {"height_A": 0.15, "neighbours_A": {"Cu": [2.18, 2.23, 2.29, 2.35, 2.44, 2.45, 2.51, 2.56, 2.61]}, "next_atom_beyond_those_A": 3.04, "Voronoi_volume_A3": 11.6, "Bader_charge_e": 0.33}, "top": "Its higher end, as no barrier was found between the two.", "top_over_its_two_ends_eV": {"r²SCAN": [0.0, 1.32]}, "top_over_the_lowest_form_eV": {"r²SCAN": 1.51}}, {"hop": 3, "between_forms": ["one that isn't listed", "one that isn't listed"], "atoms_that_move_A": [["Si", 2.8]], "Si_at_the_top": {"height_A": 0.42, "neighbours_A": {"Cu": [2.16, 2.16, 2.18, 2.19, 2.24, 2.24, 2.41, 2.42, 2.66]}, "next_atom_beyond_those_A": 3.23, "Voronoi_volume_A3": 9.3, "Bader_charge_e": 0.52}, "top_over_the_lowest_form_eV": {"r²SCAN": 1.52}}, {"hop": 4, "between_forms": ["G", "A"], "atoms_that_move_A": [["Cu", 2.34], ["Cu", 2.15], ["Cu", 1.38]], "Cu_at_the_top": {"height_A": 1.21, "neighbours_A": {"Si": [2.26], "Cu": [2.31, 2.51, 2.55, 2.59, 2.66]}, "next_atom_beyond_those_A": 2.87, "Voronoi_volume_A3": 14.6, "Bader_charge_e": 0.03}, "top_over_its_two_ends_eV": {"r²SCAN": [0.04, 1.55]}, "top_over_the_lowest_form_eV": {"r²SCAN": 1.55}}], "lowest_route_along_[1-10]": {"hops_in_a_repeat": 2, "repeat_A": {"[1-10]": 2.53, "[11-2]": 0.0}, "highest_hop": 1, "migration_barrier_eV": {"r²SCAN": 0.25, "PBEsol": 0.23, "RPBE": 0.2}}, "lowest_route_along_[11-2]": {"hops_in_a_repeat": 18, "repeat_A": {"[1-10]": 5.06, "[11-2]": 13.14}, "highest_hop": 4, "migration_barrier_eV": {"r²SCAN": 1.55, "PBEsol": 1.66, "RPBE": 1.36}}}], "result": {"in the perfect crystal": {"carried_in_r²SCAN_by": "Si in place of Cu, with one Cu vacancy", "activation_energy_eV": {"r²SCAN": 1.82, "PBEsol": 1.87, "RPBE": 1.56}}, "along [1-10]": {"carried_in_r²SCAN_by": "Si as an interstitial, or on a site beside an interstitial Cu atom", "activation_energy_eV": {"r²SCAN": 1.24, "PBEsol": 1.26, "RPBE": 1.02}}, "along [11-2]": {"carried_in_r²SCAN_by": "Si in place of Cu, with one Cu vacancy", "activation_energy_eV": {"r²SCAN": 1.64, "PBEsol": 1.76, "RPBE": 1.46}}, "segregation_energy_eV_negative_if_bound": {"r²SCAN": -0.21, "PBEsol": -0.21, "RPBE": -0.21}, "easiest_top_over_the_lowest_state_in_the_perfect_crystal_eV": {"r²SCAN": 1.03, "PBEsol": 1.06, "RPBE": 0.81}, "easiest_direction_less_the_perfect_crystal_eV": {"r²SCAN": -0.58, "PBEsol": -0.6, "RPBE": -0.54}, "agreement": "The methods agree on the sign. In r²SCAN, PBEsol and RPBE the activation energy is lower along the boundary. They span 0.06 eV, or 10% of the largest.", "with_the_segregation_energy_counted": {"about": "That difference plus the segregation energy is the change in the activation energy of the flux of Si, while it's dilute and in equilibrium with the perfect crystal. A strongly bound one soon fills its sites, and then gains less.", "easiest_direction_less_the_perfect_crystal_eV": {"r²SCAN": -0.79, "PBEsol": -0.81, "RPBE": -0.75}, "agreement": "The methods agree on the sign. In r²SCAN, PBEsol and RPBE that flux has a lower activation energy along the boundary. They span 0.06 eV, or 7% of the largest."}, "log10_rates": {"about": "The common logarithm of (kT/h) exp(−E/kT), per second, with that activation energy as E. The prefactor is assumed, and entropies and correlation are left out, so it may be off by a few powers of ten.", "at_100_C": {"easiest direction": {"r²SCAN": -3.9, "PBEsol": -4.1, "RPBE": -0.9, "spread": 3.2}, "perfect crystal": {"r²SCAN": -11.7, "PBEsol": -12.4, "RPBE": -8.2, "spread": 4.2}}, "at_400_C": {"easiest direction": {"r²SCAN": 3.9, "PBEsol": 3.7, "RPBE": 5.5, "spread": 1.8}, "perfect crystal": {"r²SCAN": -0.5, "PBEsol": -0.9, "RPBE": 1.5, "spread": 2.4}}}}, "structures": {"of": "Si as an interstitial, or on a site beside an interstitial Cu atom, at the boundary, relaxed in r²SCAN", "cell_A": [[7.5851, 0.0, 0.0], [0.0, 13.1378, 0.0], [0.0, 6.1468, 25.0538]], "boundary_at_z_A": 12.53, "symbols": "Cu Cu Cu Cu Cu Cu Cu Cu Cu Cu Cu Cu Cu Cu Cu Cu Cu Cu Cu Cu Cu Cu Cu Cu Cu Cu Cu Cu Cu Cu Cu Cu Cu Cu Cu Cu Cu Cu Cu Cu Cu Cu Cu Cu Cu Cu Cu Cu Cu Cu Cu Cu Cu Cu Cu Cu Cu Cu Cu Cu Cu Cu Cu Cu Cu Cu Cu Cu Cu Cu Cu Cu Cu Cu Cu Cu Cu Cu Cu Cu Cu Cu Cu Cu Cu Cu Cu Cu Cu Cu Cu Cu Cu Cu Cu Cu Cu Cu Cu Cu Cu Cu Cu Cu Cu Cu Cu Cu Cu Cu Cu Cu Cu Cu Cu Cu Cu Cu Cu Cu Cu Cu Cu Cu Cu Cu Cu Cu Cu Cu Cu Cu Cu Cu Cu Cu Cu Cu Cu Cu Cu Cu Cu Cu Cu Cu Cu Cu Cu Cu Cu Cu Cu Cu Cu Cu Cu Cu Cu Cu Cu Cu Cu Cu Cu Cu Cu Cu Cu Cu Cu Cu Cu Cu Cu Cu Cu Cu Cu Cu Cu Cu Cu Cu Cu Cu Cu Cu Cu Cu Cu Cu Cu Cu Cu Cu Cu Cu Cu Cu Cu Cu Cu Cu Cu Cu Cu Cu Cu Cu Cu Cu Cu Cu Cu Cu Si", "lowest_form_A": [[1.9, 10.55, 0.31], [0.63, 3.9, 0.61], [0.63, 8.4, 0.72], [0.63, 12.74, 0.75], [1.9, 6.12, 0.78], [1.9, 1.79, 0.84], [0.63, 15.67, 23.06], [1.9, 9.43, 23.23], [0.63, 18.06, 23.55], [0.63, 11.55, 23.76], [1.9, 13.73, 23.87], [0.63, 7.41, 23.9], [4.42, 10.55, 0.31], [3.16, 3.9, 0.61], [3.16, 8.4, 0.72], [3.16, 12.74, 0.75], [4.42, 6.12, 0.78], [4.42, 1.79, 0.84], [3.16, 15.67, 23.06], [4.42, 9.43, 23.23], [3.16, 18.06, 23.55], [3.16, 11.55, 23.76], [4.42, 13.73, 23.87], [3.16, 7.41, 23.9], [6.95, 10.55, 0.31], [5.69, 3.9, 0.61], [5.69, 8.4, 0.72], [5.69, 12.74, 0.75], [6.95, 6.12, 0.78], [6.95, 1.79, 0.84], [5.69, 15.67, 23.06], [6.95, 9.43, 23.23], [5.69, 18.06, 23.55], [5.69, 11.55, 23.76], [6.95, 13.73, 23.87], [5.69, 7.41, 23.9], [0.64, 9.87, 2.63], [1.9, 11.99, 2.73], [1.9, 7.64, 2.75], [1.9, 3.26, 2.77], [0.64, 5.42, 2.78], [0.64, 1.05, 2.83], [1.91, 9.1, 4.74], [0.65, 11.27, 4.79], [0.65, 6.9, 4.8], [1.91, 13.44, 4.82], [0.64, 2.51, 4.84], [1.91, 4.7, 4.83], [0.65, 8.35, 6.83], [1.91, 10.5, 6.84], [0.66, 12.71, 6.89], [1.92, 6.15, 6.85], [1.91, 1.75, 6.85], [0.65, 3.95, 6.88], [1.92, 11.93, 8.91], [1.92, 7.61, 8.89], [0.65, 9.77, 8.93], [0.66, 5.41, 8.9], [0.69, 14.17, 8.98], [1.91, 3.2, 8.88], [0.66, 11.21, 10.97], [0.66, 6.9, 10.91], [1.96, 13.36, 10.98], [1.92, 4.65, 10.89], [1.92, 9.1, 11.06], [0.72, 15.62, 11.29], [1.91, 11.87, 12.95], [0.65, 5.46, 12.87], [1.91, 7.66, 13.0], [1.84, 14.43, 13.26], [0.64, 9.79, 13.44], [1.78, 3.75, 14.22], [0.63, 12.8, 14.77], [1.88, 6.13, 14.91], [0.59, 15.14, 15.4], [1.9, 8.53, 15.28], [1.9, 10.92, 15.72], [0.59, 4.4, 16.17], [1.9, 13.45, 16.77], [0.62, 6.91, 16.85], [0.63, 9.29, 17.32], [1.89, 15.85, 17.44], [0.63, 11.64, 17.89], [1.89, 5.18, 18.12], [0.63, 14.16, 18.81], [1.9, 7.65, 18.89], [0.63, 16.61, 19.46], [1.89, 10.0, 19.42], [1.89, 12.38, 19.94], [0.63, 5.88, 20.12], [1.89, 14.96, 20.86], [0.63, 8.39, 21.03], [0.62, 10.77, 21.45], [1.9, 17.29, 21.53], [0.63, 13.16, 21.9], [1.9, 6.55, 22.07], [3.17, 9.86, 2.62], [4.43, 11.99, 2.73], [4.43, 7.64, 2.75], [4.44, 3.26, 2.77], [3.17, 5.42, 2.78], [3.17, 1.04, 2.82], [4.44, 9.1, 4.74], [3.18, 11.24, 4.75], [3.18, 6.89, 4.79], [4.44, 13.43, 4.82], [3.18, 2.51, 4.82], [4.45, 4.7, 4.83], [3.18, 8.34, 6.82], [4.45, 10.5, 6.84], [3.18, 12.64, 6.8], [4.46, 6.15, 6.85], [4.46, 1.75, 6.84], [3.19, 3.95, 6.85], [4.46, 11.92, 8.91], [4.45, 7.61, 8.89], [3.19, 9.75, 8.92], [3.2, 5.41, 8.88], [3.2, 14.02, 8.76], [4.51, 3.22, 8.84], [3.2, 11.2, 10.96], [3.19, 6.91, 10.91], [4.52, 13.33, 10.98], [4.44, 4.6, 10.92], [4.46, 9.1, 11.05], [3.29, 15.37, 10.61], [4.44, 11.87, 12.95], [3.16, 5.5, 12.91], [4.44, 7.66, 12.99], [4.42, 14.46, 13.2], [3.17, 9.8, 13.43], [4.5, 3.73, 14.14], [3.17, 12.82, 14.76], [4.44, 6.13, 14.9], [3.16, 15.16, 15.37], [4.43, 8.53, 15.28], [4.42, 10.92, 15.71], [3.16, 4.43, 16.16], [4.42, 13.44, 16.77], [3.16, 6.92, 16.85], [3.16, 9.3, 17.33], [4.42, 15.84, 17.44], [3.16, 11.65, 17.89], [4.43, 5.18, 18.12], [3.15, 14.17, 18.81], [4.43, 7.64, 18.89], [3.16, 16.61, 19.46], [4.42, 10.0, 19.42], [4.42, 12.38, 19.94], [3.16, 5.88, 20.11], [4.42, 14.96, 20.86], [3.16, 8.39, 21.02], [3.15, 10.77, 21.46], [4.42, 17.29, 21.53], [3.16, 13.16, 21.9], [4.42, 6.55, 22.08], [5.7, 9.87, 2.63], [6.96, 12.0, 2.74], [6.96, 7.64, 2.75], [6.96, 3.27, 2.77], [5.7, 5.42, 2.78], [5.7, 1.04, 2.83], [6.97, 9.11, 4.75], [5.7, 11.27, 4.79], [5.71, 6.9, 4.8], [6.97, 13.45, 4.86], [5.72, 2.51, 4.83], [6.98, 4.71, 4.83], [5.71, 8.35, 6.82], [6.97, 10.53, 6.86], [5.71, 12.71, 6.9], [6.98, 6.16, 6.86], [6.98, 1.77, 6.93], [5.74, 3.96, 6.87], [6.98, 11.98, 8.94], [6.98, 7.62, 8.89], [5.72, 9.77, 8.93], [5.72, 5.41, 8.91], [5.71, 14.18, 8.99], [7.0, 3.18, 9.04], [5.74, 11.2, 10.97], [5.71, 6.89, 10.91], [7.03, 13.43, 11.01], [6.97, 4.65, 10.96], [6.99, 9.09, 11.06], [5.75, 15.6, 11.27], [6.97, 11.87, 12.95], [5.69, 5.47, 12.87], [6.97, 7.64, 12.99], [6.94, 14.4, 13.23], [5.7, 9.79, 13.43], [6.94, 3.61, 13.86], [5.69, 12.82, 14.76], [6.96, 6.06, 14.86], [5.7, 15.14, 15.38], [6.96, 8.49, 15.28], [6.95, 10.9, 15.7], [5.71, 4.39, 16.14], [6.94, 13.43, 16.78], [5.7, 6.9, 16.84], [5.69, 9.29, 17.32], [6.94, 15.83, 17.47], [5.68, 11.64, 17.89], [6.94, 5.17, 18.14], [5.68, 14.16, 18.82], [6.95, 7.64, 18.89], [5.68, 16.6, 19.47], [6.95, 10.0, 19.41], [6.95, 12.38, 19.94], [5.68, 5.88, 20.12], [6.95, 14.96, 20.86], [5.69, 8.39, 21.03], [5.68, 10.77, 21.46], [6.95, 17.29, 21.53], [5.69, 13.16, 21.9], [6.95, 6.55, 22.07], [3.04, 16.35, 12.48]], "top_of_the_easiest_route_A": [[1.9, 10.55, 0.31], [0.63, 3.9, 0.61], [0.63, 8.4, 0.72], [0.63, 12.74, 0.75], [1.9, 6.12, 0.78], [1.9, 1.79, 0.84], [0.63, 15.67, 23.06], [1.9, 9.43, 23.23], [0.63, 18.06, 23.55], [0.63, 11.55, 23.76], [1.9, 13.73, 23.87], [0.63, 7.41, 23.9], [4.42, 10.55, 0.31], [3.16, 3.9, 0.61], [3.16, 8.4, 0.72], [3.16, 12.74, 0.75], [4.42, 6.12, 0.78], [4.42, 1.79, 0.84], [3.16, 15.67, 23.06], [4.42, 9.43, 23.23], [3.16, 18.06, 23.55], [3.16, 11.55, 23.76], [4.42, 13.73, 23.87], [3.16, 7.41, 23.9], [6.95, 10.55, 0.31], [5.69, 3.9, 0.61], [5.69, 8.4, 0.72], [5.69, 12.74, 0.75], [6.95, 6.12, 0.78], [6.95, 1.79, 0.84], [5.69, 15.67, 23.06], [6.95, 9.43, 23.23], [5.69, 18.06, 23.55], [5.69, 11.55, 23.76], [6.95, 13.73, 23.87], [5.69, 7.41, 23.9], [0.64, 9.89, 2.62], [1.9, 12.01, 2.74], [1.9, 7.67, 2.75], [1.9, 3.28, 2.76], [0.63, 5.44, 2.78], [0.63, 1.06, 2.83], [1.91, 9.14, 4.74], [0.64, 11.3, 4.79], [0.64, 6.94, 4.79], [1.9, 13.46, 4.83], [0.63, 2.54, 4.82], [1.9, 4.74, 4.81], [0.64, 8.4, 6.82], [1.91, 10.56, 6.85], [0.64, 12.74, 6.88], [1.91, 6.21, 6.83], [1.91, 1.79, 6.82], [0.59, 4.03, 6.8], [1.91, 11.97, 8.91], [1.91, 7.68, 8.89], [0.64, 9.82, 8.94], [0.63, 5.5, 8.85], [0.66, 14.19, 8.92], [1.91, 3.38, 8.66], [0.62, 11.22, 10.96], [0.66, 6.95, 10.91], [1.91, 13.23, 11.05], [1.91, 4.65, 10.83], [1.92, 9.14, 11.1], [0.49, 16.09, 12.11], [1.91, 11.77, 12.99], [0.64, 5.41, 12.86], [1.91, 7.61, 12.99], [1.92, 14.34, 13.26], [0.63, 9.74, 13.47], [1.91, 3.64, 14.07], [0.66, 12.74, 14.8], [1.9, 6.05, 14.87], [0.65, 15.1, 15.4], [1.91, 8.46, 15.29], [1.91, 10.84, 15.72], [0.64, 4.35, 16.13], [1.91, 13.4, 16.8], [0.64, 6.85, 16.83], [0.64, 9.24, 17.33], [1.91, 15.81, 17.46], [0.64, 11.6, 17.9], [1.9, 5.14, 18.11], [0.64, 14.14, 18.84], [1.9, 7.6, 18.88], [0.64, 16.58, 19.48], [1.9, 9.96, 19.42], [1.9, 12.35, 19.94], [0.64, 5.86, 20.11], [1.9, 14.94, 20.88], [0.64, 8.37, 21.02], [0.63, 10.75, 21.46], [1.9, 17.28, 21.53], [0.64, 13.14, 21.9], [1.9, 6.54, 22.07], [3.16, 9.89, 2.62], [4.43, 12.02, 2.75], [4.43, 7.67, 2.75], [4.43, 3.28, 2.77], [3.17, 5.44, 2.78], [3.16, 1.06, 2.83], [4.43, 9.15, 4.75], [3.17, 11.3, 4.79], [3.17, 6.94, 4.79], [4.43, 13.48, 4.86], [3.18, 2.54, 4.81], [4.45, 4.75, 4.81], [3.17, 8.4, 6.82], [4.44, 10.58, 6.87], [3.17, 12.74, 6.88], [4.45, 6.23, 6.83], [4.44, 1.81, 6.92], [3.22, 4.03, 6.8], [4.43, 12.04, 8.95], [4.45, 7.69, 8.9], [3.18, 9.82, 8.94], [3.19, 5.51, 8.85], [3.17, 14.19, 8.92], [4.43, 3.23, 9.02], [3.21, 11.22, 10.96], [3.17, 6.94, 10.91], [4.4, 13.58, 11.05], [4.46, 4.77, 10.87], [4.46, 9.15, 11.1], [3.34, 16.1, 12.11], [4.44, 11.86, 12.95], [3.17, 5.41, 12.86], [4.44, 7.61, 12.99], [4.49, 14.36, 13.36], [3.19, 9.75, 13.47], [4.47, 3.64, 14.1], [3.18, 12.74, 14.8], [4.43, 6.05, 14.87], [3.17, 15.1, 15.4], [4.44, 8.45, 15.29], [4.43, 10.84, 15.74], [3.17, 4.35, 16.13], [4.43, 13.4, 16.81], [3.17, 6.85, 16.83], [3.17, 9.24, 17.33], [4.43, 15.81, 17.47], [3.17, 11.6, 17.9], [4.43, 5.14, 18.12], [3.17, 14.14, 18.84], [4.43, 7.61, 18.88], [3.16, 16.58, 19.48], [4.43, 9.96, 19.42], [4.43, 12.35, 19.94], [3.16, 5.86, 20.11], [4.43, 14.94, 20.88], [3.16, 8.37, 21.02], [3.16, 10.75, 21.46], [4.43, 17.28, 21.53], [3.17, 13.14, 21.9], [4.42, 6.54, 22.07], [5.69, 9.9, 2.63], [6.95, 12.02, 2.75], [6.96, 7.67, 2.75], [6.95, 3.28, 2.77], [5.69, 5.45, 2.77], [5.69, 1.07, 2.84], [6.96, 9.15, 4.75], [5.7, 11.31, 4.8], [5.7, 6.95, 4.78], [6.96, 13.48, 4.86], [5.7, 2.55, 4.86], [6.94, 4.75, 4.81], [5.7, 8.42, 6.83], [6.96, 10.58, 6.87], [5.7, 12.77, 6.91], [6.95, 6.23, 6.83], [6.97, 1.81, 6.92], [5.7, 4.0, 6.91], [6.98, 12.04, 8.94], [6.96, 7.69, 8.9], [5.7, 9.85, 8.96], [5.7, 5.48, 8.87], [5.71, 14.23, 9.01], [6.98, 3.23, 9.03], [5.71, 11.33, 10.96], [5.71, 6.97, 10.92], [7.0, 13.57, 11.05], [6.95, 4.77, 10.88], [6.96, 9.15, 11.1], [5.71, 15.74, 11.4], [6.98, 11.86, 12.95], [5.7, 5.39, 12.86], [6.96, 7.61, 12.99], [6.93, 14.36, 13.36], [5.7, 9.78, 13.48], [6.93, 3.64, 14.09], [5.71, 12.72, 14.83], [6.96, 6.04, 14.86], [5.71, 15.09, 15.45], [6.96, 8.45, 15.29], [6.97, 10.84, 15.73], [5.7, 4.36, 16.15], [6.98, 13.4, 16.81], [5.7, 6.85, 16.83], [5.7, 9.24, 17.33], [6.97, 15.81, 17.47], [5.7, 11.6, 17.89], [6.96, 5.14, 18.12], [5.7, 14.14, 18.83], [6.96, 7.61, 18.88], [5.7, 16.58, 19.47], [6.96, 9.96, 19.42], [6.96, 12.35, 19.94], [5.69, 5.86, 20.11], [6.96, 14.94, 20.88], [5.69, 8.37, 21.02], [5.69, 10.75, 21.45], [6.95, 17.28, 21.53], [5.69, 13.15, 21.89], [6.95, 6.54, 22.07], [1.92, 2.24, 10.54]]}, "notes_on_the_results": {"doubts": ["For Si as an interstitial, or on a site beside an interstitial Cu atom, at the boundary: its highest hop along [11-2] moves 3 atoms at once, by 5.9 Å in all, in a cell only 7.6 Å wide, so its barrier may depend on that width."]}, "run_times": ["search for forms and paths on the learned potential PET-MAD, 27 runs (107 to 217 atoms): 1 to 7,131 s each on 8 vCPUs (AMD EPYC, AMD EPYC 9755).", "search for forms and paths on the learned potential PET-MAD, 2 runs (215 to 217 atoms): 5,670 to 20,014 s each on 16 vCPUs (AMD EPYC 9755).", "force constants on the learned potential PET-MAD, from which DFT's optimiser starts, 41 runs (215 to 217 atoms): 85 to 511 s each on 8 vCPUs (AMD EPYC 9755).", "r²SCAN relaxations of forms, paths and saddles in the DFT code, 49 runs (215 to 217 atoms): 9 to 134 s each on one H100.", "r²SCAN single point, with a search for lower electronic states, in the DFT code, 28 runs (215 to 217 atoms): 61 to 85 s each on one H100.", "PBEsol stresses of the perfect crystal, for its lattice, in the DFT code (1 atoms): 4 s on 16 vCPUs (AMD EPYC).", "PBEsol single point, with a search for lower electronic states, in the DFT code, 12 runs (215 to 217 atoms): 27 to 35 s each on one H100.", "RPBE stresses of the perfect crystal, for its lattice, in the DFT code (1 atoms): 5 s on 16 vCPUs (AMD EPYC).", "RPBE single point, with a search for lower electronic states, in the DFT code, 12 runs (215 to 217 atoms): 28 to 35 s each on one H100.", "r²SCAN single point, with a search for lower electronic states, in the DFT code, 6 runs (107 to 216 atoms): 30 to 69 s each on one H200.", "PBEsol single point, with a search for lower electronic states, in the DFT code (216 atoms): 28 s on one H200.", "RPBE single point, with a search for lower electronic states, in the DFT code (216 atoms): 29 s on one H200.", "r²SCAN relaxations of forms, paths and saddles in the DFT code, 5 runs (107 to 108 atoms): 242 to 568 s each on 8 vCPUs (AMD EPYC, Intel Xeon).", "PBEsol single point, with a search for lower electronic states, in the DFT code, 5 runs (107 to 108 atoms): 311 to 605 s each on 8 vCPUs (AMD EPYC, Intel Xeon).", "RPBE single point, with a search for lower electronic states, in the DFT code, 5 runs (107 to 108 atoms): 339 to 707 s each on 8 vCPUs (AMD EPYC, Intel Xeon).", "r²SCAN single point, with a search for lower electronic states, in the DFT code (108 atoms): 371 s on 16 vCPUs (AMD EPYC)."]}